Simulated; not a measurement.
{"formula": "C14H14N2O2S", "space_group": "P-1", "property": "orbital make-up of the electronic states", "method": {"name": "r²SCAN+rVV10, with Löwdin's projections of the states", "program": "our DFT code", "known_error": "In our tests on 61 crystals, our DFT code and VASP agreed within 0.05 eV on a centre and 1 point on a share nine times in ten, but another choice of orbitals often changes a share by 10 to 60% of itself, and typically moves a centre by 0.1 eV, or by 0.3 for an early metal's d and 0.7 for a metal's p."}, "notes": ["Our DFT code projects the states on free atoms' orbitals, made orthogonal by Löwdin's method, and our own script averages over energy, so counts and shares are approximate.", "A shell's centre is the mean energy of the middle 80% of its filled states, over all its element's atoms, and its marks are the means around their 10% and 90% points. Its count includes its share of the bonds, so a formally empty shell has one too.", "Energies are from the valence-band top, and states are counted down to −12 eV. A shell may have gaps between its marks, so its centre is a mean and needn't be a level. Weight in a distant band can pull a mark far out, and the centre too.", "The shares of the highest filled and the lowest empty state are means over any states that are degenerate with them. Those within 0.3 eV can differ, since a flatter band nearby can outweigh that state.", "The rest of the states lies in shells that aren't named, such as most elements' outer s, or in no orbital, as between the atoms.", "The remaining notes are on the crystal's structure and ground state.", "In a crystal of molecules, the gap in r²SCAN+rVV10 was typically 35 to 45% narrower than by G₀W₀ in our tests."], "caution": "Some of these results are doubtful; see the notes after them.", "values": {"filled_shells": {"C 2p": {"electrons_per_atom": 2.8, "centre_eV": -5.21, "lower_mark_eV": -9.3, "upper_mark_eV": -1.2}, "H 1s": {"electrons_per_atom": 0.7, "centre_eV": -6.21, "lower_mark_eV": -9.9, "upper_mark_eV": -3.3}, "O 2p": {"electrons_per_atom": 4.4, "centre_eV": -4.23, "lower_mark_eV": -7.9, "upper_mark_eV": -1.1}, "N 2p": {"electrons_per_atom": 3.4, "centre_eV": -5.49, "lower_mark_eV": -10.6, "upper_mark_eV": -0.9}, "S 3p": {"electrons_per_atom": 3.7, "centre_eV": -3.6, "lower_mark_eV": -7.2, "upper_mark_eV": -1.2}}, "shares_within_0.3_eV_of_the_valence_band_top_percent": {"C 2p": 50, "N 2p": 27, "O 2p": 20, "H 1s": 2, "the rest": 1}, "shares_within_0.3_eV_of_the_conduction_band_bottom_percent": {"C 2p": 67, "N 2p": 19, "O 2p": 8, "H 1s": 1, "S 3p": 1, "the rest": 4}, "shares_of_the_highest_filled_state_percent": {"C 2p": 48, "N 2p": 26, "O 2p": 23, "H 1s": 2, "the rest": 1}, "shares_of_the_lowest_empty_state_percent": {"C 2p": 69, "N 2p": 19, "O 2p": 6, "H 1s": 1, "the rest": 4}}, "structure": {"cell": {"a": 6.415, "b": 9.468, "c": 10.622, "alpha": 78.79, "beta": 80.5, "gamma": 85.03}, "sites": [["C", "2i", 0.0016, 0.2581, 0.1602], ["C", "2i", 0.093, 0.1183, 0.1639], ["C", "2i", 0.0872, 0.3551, 0.2195], ["C", "2i", 0.1079, 0.7955, 0.4631], ["C", "2i", 0.2098, 0.6539, 0.4303], ["C", "2i", 0.2762, 0.5723, 0.8959], ["C", "2i", 0.2675, 0.0767, 0.2258], ["C", "2i", 0.2617, 0.3115, 0.2816], ["C", "2i", 0.3356, 0.7122, 0.183], ["C", "2i", 0.3554, 0.1718, 0.2858], ["C", "2i", 0.3776, 0.6891, 0.3132], ["C", "2i", 0.4189, 0.2804, 0.681], ["C", "2i", 0.4623, 0.8793, 0.6506], ["C", "2i", 0.5055, 0.7601, 0.0937], ["H", "2i", 0.0233, 0.0437, 0.1195], ["H", "2i", 0.0177, 0.4638, 0.2172], ["H", "2i", 0.0852, 0.5961, 0.4072], ["H", "2i", 0.1454, 0.9639, 0.5524], ["H", "2i", 0.178, 0.4852, 0.95], ["H", "2i", 0.1843, 0.6972, 0.1564], ["H", "2i", 0.2778, 0.5904, 0.5124], ["H", "2i", 0.3223, 0.5576, 0.7953], ["H", "2i", 0.3378, -0.0318, 0.2283], ["H", "2i", 0.328, 0.3866, 0.3273], ["H", "2i", 0.4168, 0.572, 0.9403], ["H", "2i", 0.3453, 0.2814, 0.5965], ["H", "2i", 0.3983, 0.9891, 0.6572], ["H", "2i", 0.516, 0.788, -0.0106], ["O", "2i", 0.052, 0.1474, 0.5813], ["O", "2i", 0.1689, 0.7094, 0.9018], ["N", "2i", 0.2057, 0.863, 0.5357], ["N", "2i", 0.3781, 0.8004, 0.589], ["S", "2i", 0.2829, 0.2218, 0.8324]], "relaxed_in": "r²SCAN+rVV10", "starting_structure": "a measured one from the Crystallography Open Database"}, "ground_state": {"method": "r²SCAN+rVV10", "program": "our DFT code", "energy_above_hull_meV_per_atom": 237, "magnetic_order": "none"}, "notes_on_the_results": {"notes": ["What a shell has below the lowest energy that is counted, as in the 2s bands of N, O and F, is left out, so its count can be short. That limit may run through a band here, so the marks and centres of N 2p may depend on it.", "The remaining notes are on the crystal's structure and ground state.", "Its volume ends 8% smaller than in the measured structure from which it began. The calculation leaves out thermal and zero-point expansion."]}, "run_times": {"this_property": ["Our DFT code, r²SCAN+rVV10 single point with density of states (66 atoms, 36 k-points, 324-point k-mesh for the density of states): 2.3 min on 16 vCPUs (AMD EPYC)."]}}